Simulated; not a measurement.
{"formula": "CoFe2Se4", "space_group": "Cm", "property": "magnetocrystalline anisotropy and orbital moments", "method": {"name": "r²SCAN with spin–orbit coupling, in the projected form, by second variation, summed by tetrahedra, without the spins' canting", "program": "dft", "known_error": "On 20 ferromagnetic metals in our tests, given their measured structures and orders, it had the measured easy direction for 16 and the anisotropy constant within a factor of two for 10, but another order can reverse its sign. r²SCAN has no unique form for spins that can tilt. On 60 random magnets with small cells, in the DFT code but with smearing, older PAW data and coarser k-meshes, the spin–orbit part in its multicollinear form, which we trust less, differed from the projected form's by a median of 21%, and had the other sign for 6."}, "notes": ["These values belong to the calculated collinear order, which may well not be the real one, and another order would have others.", "The anisotropy is for 0 K, and includes the dipolar energy. We haven't tested the orbital moments against measurements.", "The remaining notes are on the crystal's structure and ground state.", "Without a U, r²SCAN can turn an insulating sulfide or selenide with moments into a metal, as r²SCAN did GaV₄S₈ in our tests, though most such metals had no gap in HSE06 either.", "r²SCAN can give a metal moments that are too large, or that the real one lacks, and can choose the wrong order."], "caution": "Some of these results are doubtful; see the notes after them.", "values": {"anisotropy_constant_MJ_per_m3": 0.21, "anisotropy_energy_meV_per_magnetic_atom": 0.056, "easy_axis": "b", "hard_axis": "[102]", "direction_is_clear_of_the_k_point_error": true, "spin_magnetisation_T": 0.1, "orbital_moments_μB": {"spins along b": {"Co": 0.062, "Fe1": 0.071, "Fe2": 0.07, "Se2": 0.005, "Se3": 0.008, "Se4": 0.004}, "spins along [−0.43 0 1]": {"Co": 0.063, "Fe1": 0.075, "Fe2": 0.066, "Se2": 0.01, "Se3": 0.007, "Se4": 0.001}}}, "structure": {"cell": {"a": 12.891, "b": 3.554, "c": 6.132, "beta": 116.54}, "sites": [["Co", "2a", 0, 0, 0], ["Fe", "2a", 0.2583, 0, 0.2977], ["Fe", "2a", 0.5161, 0, 0.6043], ["Se", "2a", 0.1447, 0, 0.851], ["Se", "2a", 0.3739, 0, 0.7561], ["Se", "2a", 0.6198, 0, 0.3131], ["Se", "2a", 0.8973, 0, 0.2706]], "relaxed_in": "r²SCAN", "starting_structure": "a calculated one from the Alexandria database"}, "ground_state": {"method": "r²SCAN", "program": "dft", "energy_above_hull_meV_per_atom": 91, "magnetic_order": "ferrimagnetic"}, "notes_on_the_results": {"notes": ["In the calculated order, spins are opposed in all of the Co–Fe1 pairs at 3.00 Å and in all of the Fe1–Fe2 pairs at 3.00 Å. An element's sites are numbered as they come in the structure. The real crystal's pattern can be another.", "Spin–orbit coupling is added to the collinear state by second variation. In r²SCAN the spin moments within atomic spheres are Co 1.31, Fe1 −3.31, Fe2 3.23, Se2 −0.04, Se3 −0.10 μB. The magnetic atoms are taken to be those of Co, Fe1 and Fe2.", "The easiest direction is b. Spins along [−0.43 0 1] cost 0.056 meV per magnetic atom more, and along [102], the hardest, 0.235. The barrier between the first two is K = 0.214 MJ/m³, to within about 0.057 from the k-points and how they are summed.", "In meV per magnetic atom, the energy along [−0.43 0 1] less that along b is made of +0.0022 from spin–orbit coupling in second variation with smearing, +0.0296 from removing the smearing and +0.0240 from the dipolar fields between the atoms (without a sample's shape). Half the change in each element's spin–orbit energy is Co −0.0588, Fe +0.0293, Se +0.0369. That splits what two elements cause together equally between them, and would add up to the first part if second order were exact. The shares leave out what removing the smearing adds, so they are at best a rough guide to which element causes the anisotropy.", "Orbital moments are means over a site's atoms, projected on orthogonalised (Löwdin) atomic orbitals, in second variation, and positive where parallel to the atom's spin.", "The anisotropy field 2|K|/M would be 5.4 T and the hardness 5.22, but no field, magnetic hardness or energy product is given as a value where μ₀M is under 0.2 T.", "The elements' parts nearly cancel, so second variation may be far off a self-consistent result.", "The dipolar part is summed over the spin density of the run without spin–orbit coupling. It leaves out each atom's field on itself, taking an atom to be all the points that lie nearest to it. With touching spheres as the atoms, it would be +0.0246 meV per magnetic atom, in place of +0.0240.", "In its projected form, r²SCAN sees the spin density only along the direction that is being tested, so a tilt of the spins away from that direction has no exchange field. Symmetry lets the spins cant when they lie along some of these directions. The projected form leaves out the energy of that canting, which can exceed the whole anisotropy, and reverse its sign.", "The finest k-mesh has 10,368 points. The directions' energies are summed on it by tetrahedra, which have no smearing but converge more slowly with the k-mesh. The density, the spin and orbital moments and the elements' shares have a Gaussian smearing of 0.1 eV. The PAW data and the cutoff, of 561 eV, are the defaults of the DFT code."]}, "run_times": {"this_property": ["r²SCAN single point (7 atoms, 384 k-points, spin-polarised): 37 s on 8 vCPUs (Intel Xeon).", "NumPy and SciPy, dipolar sum over the spin density: 2 s on 8 vCPUs (Intel Xeon).", "r²SCAN single point with force-theorem magnetic anisotropy, continued from the converged state, 3 runs (7 atoms, 384 k-points, spin-polarised): from 83 s to 12 min (10,368-point k-mesh for the non-self-consistent bands) on 8 vCPUs (Intel Xeon), summing to 18 min.", "Together these used 2.4 vCPU-hours."]}}